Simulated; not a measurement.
{"formula": "In3TaO7", "space_group": "P-1", "property": "spin–orbit splittings at the band edges", "method": {"name": "r²SCAN with spin–orbit coupling", "program": "dft", "known_error": "In our tests on 11 semiconductors with no atom heavier than tellurium, r²SCAN's split-off energies were typically 5% under the measured ones (in Carrier and Wei, arXiv:cond-mat/0403409), while its gaps are usually too narrow, and its spin splittings have had only one test against measurement (Sakano et al., arXiv:1205.3005)."}, "notes": ["The bands, and so the gap, were made self-consistent with spin–orbit coupling, with no atom moved.", "The crystal has an inversion, which with time reversal keeps every level twofold, so no band's spins are split.", "The remaining notes are on the crystal's structure and ground state.", "The gap of an oxide of Zn, Cd, In or tetravalent Sn in r²SCAN is often half the real one."], "caution": "The crystal's structure or ground state is in some doubt; see the notes after the results.", "structure": {"cell": {"a": 6.223, "b": 6.208, "c": 7.402, "alpha": 89.04, "beta": 73.77, "gamma": 81.52}, "sites": [["In", "2i", 0.0059, 0.536, 0.2541], ["In", "2i", 0.4524, 0.2628, 0.8995], ["In", "2i", 0.468, 0.2737, 0.3813], ["Ta", "1a", 0, 0, 0], ["Ta", "1b", 0, 0, 0.5], ["O", "2i", 0.0533, 0.9033, 0.2358], ["O", "2i", 0.0576, 0.2922, 0.0301], ["O", "2i", 0.0913, 0.2907, 0.4412], ["O", "2i", 0.3195, 0.901, 0.4732], ["O", "2i", 0.3409, 0.4368, 0.6693], ["O", "2i", 0.3558, 0.4787, 0.1609], ["O", "2i", 0.3571, 0.933, 0.8883]], "relaxed_in": "r²SCAN", "starting_structure": "a calculated one from the Alexandria database"}, "values": {"r²SCAN_gap_without_the_coupling_eV": 2.16, "r²SCAN_gap_with_the_coupling_eV": 2.15, "valence_top_at": "Γ", "conduction_bottom_at": "Γ", "valence_spin_splitting_meV": 0, "valence_spin_splitting_coefficient_α_eV_Å": 0, "conduction_spin_splitting_meV": 0, "conduction_spin_splitting_coefficient_α_eV_Å": 0}, "ground_state": {"method": "r²SCAN", "program": "dft", "energy_above_hull_meV_per_atom": 99, "magnetic_order": "none"}, "notes_on_the_results": {"notes": ["Without the coupling, neither edge is a threefold level that lies clear of the other bands, so no split-off energy is given.", "The remaining notes are on the crystal's structure and ground state.", "Learned potentials relaxed some other structures of this formula and put them higher, and DFT didn't calculate them, so one may still be lower."]}, "run_times": {"this_property": ["r²SCAN+SOC single point with band energies (22 atoms, 36 k-points, with a search for the band edges over many further k-points): 25 s on 16 vCPUs (AMD EPYC)."]}}